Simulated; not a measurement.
{"subject": "A step of wet etching: the Ge–H bond of GeH(SiH₃)(OH)–H, attacked in water by H₂O₂, as an oxidant, with 3 further water molecules", "context": "The cluster is a free molecule that stands for one site of SiGe, with no lattice to hold it. The etchant is met in peroxide baths. Clusters and etchants are crossed systematically, so this needn't be a workable etch, and one step's rate isn't a film's etch rate.", "cluster_smiles": "[OH][GeH:1]([SiH3])[H:2]", "etchant_smiles": "[OH:3][OH:4]", "numbered_atoms": "1 is the centre, 2 leaves it, and 3 or an atom like it attacks, and parts from 4. Protons on N, O, S and halogens are free to move, so the names are of the starting forms.", "total_charge": 0, "method": {"search": "A learned potential (OrbMol-v2), with a correction for the solvent that we fitted to DFT, searched at random for the complexes, intermediates and saddles, with protons passing directly or by way of the other molecules. It kept only paths on which the named etchant breaks the named bond, though a water may bind the centre too, and which leave the cluster's other bonds whole. So an attack by another of the molecules, on another bond or on a capping group may be faster. Most of that search ran on a quicker network that we taught to copy the potential, which then refined the lowest. A further search sought only a 1,2-shift, in which the oxidant's O binds one end of the bond, and the other end moves on to it as the oxidant splits. All structures are closed shells, so no path by way of radicals, or of the solid's own electrons and holes, was searched.", "structures_and_vibrations": "B3LYP-D4 in PySCF, in a C-PCM continuum of water with SMD's radii (but at least 2 Å for metals), then converged the lowest candidates, followed each saddle downhill to both its ends by relaxations in short steps, and gave the vibrations, by differences of its forces. Its basis is def2-SVP on H to F, and def2-TZVP on heavier atoms without the main groups' f functions, with diffuse functions on N, chalcogens and halogens. Every structure, vibration and energy here is from DFT or beyond. ", "energies": "Final energies are single points by PySCF, in the def2-TZVPD basis with density fitting, in SMD's continuum of water at 25 °C, with SMD18's radii for Br and I and at least 2 Å for each metal. Elements past Kr have def2's scalar-relativistic core potentials, and there is no other relativity, no spin–orbit coupling and no counterpoise correction. The second continuum is C-PCM, with 1.2 times the van der Waals radii (1.32 Å for H, and at least 2.4 Å for metals) and no surface tensions. The values in a vacuum are on the same structures. There most ions with two or more negative charges don't bind their last electrons, which only the basis holds in. CCSD(T) is a composite estimate of its basis limit in a vacuum, with ωB97M-V's solvation energy added: Hartree–Fock in quadruple zeta, MP2's correlation extrapolated from triple and quadruple zeta (both by PySCF), and Psi4's DLPNO-CCSD(T) less its local MP2 in triple zeta, with its normal cut-offs, but for a tight one on pairs and looser ones on triples. The bases are jun-cc-pV(n+d)Z for H, B to F and Al to Cl, cc-pwCVnZ for the d block, and aug-cc-pwCVnZ less its highest diffuse shell for the heavier p block, with core potentials from Cu on. The d block's outer cores and the heavier p block's d shells are correlated, and other cores are frozen. On 14 small reactions of ours, the local approximation was 0.014 eV (0.6% of their mean size) from canonical CCSD(T) on average, and at most 0.04 eV (3%), and bound every complex a little too weakly.", "charges_and_bond_orders": "Charges, Wiberg's bond orders (both in intrinsic atomic orbitals) and frontier levels are ωB97M-V's in SMD. Atoms are numbered by their lines in that point's own structure, and angles are in degrees.", "free_energies": "A free energy adds to each method's energy the zero-point and thermal terms of a rigid rotor and harmonic oscillator, with Grimme's free-rotor entropy for soft modes, at 1 mol/L. Each state is the lowest arrangement that was found for it, with no symmetry number or entropy of conformers, so values are for one bond. Changes of conformer and of hydrogen bonds, the moves of protons away from an intermediate's centre or within the reactants' and products' complexes, and a metal's uptake of water are all taken to be fast.", "barriers_and_rates": "The barrier is the largest rise in free energy along the path, from the separate reactants, their complex, or any intermediate that is reached before that rise's top. B3LYP-D4, with estimated thermal terms, judges which minima off the path are so reached. But where such a minimum seemed deep enough to raise the barrier, and its way in lay within about 30 kJ/mol of that top, ωB97M-V at 25 °C settles it for all methods. Every method's barrier is along the path that is lowest by ωB97M-V, which needn't be its own lowest. Rates are Eyring's, with no tunnelling or recrossing. The continuum is that of pure water at 25 °C at every temperature, which is a rough stand-in for a hot or concentrated bath, and its own entropy is counted in the energy. Bringing molecules together costs a gas's entropy here, so a barrier from the separate reactants probably grows too fast with temperature, by roughly 15 kJ/mol in 100 K, and these rates give no reliable activation energy."}, "known_errors": "These calculations missed their check against measurements, in every method. On 31 measured rates of molecules in water, ωB97M-V's barriers are 13 kJ/mol (17%) off on average, which is over a hundredfold in rate. It orders 49 of 53 clearly different pairs of molecules' rates rightly, but its differences are about as far off as the measured ones are large. Against 19 etch rates of Si, Ge and their compounds, each taken as one site's barrier, it's 27 kJ/mol (30%) off, and orders only 16 of 21 clear pairs rightly, so it doesn't predict selectivities. Its 22 activation energies are 30 kJ/mol (51%) too low on average. No molecule tested an oxidation, fluoride's attack on Si, or any bond of Si or Ge but Si–O, and nothing tested HfO₂, ZrO₂, a low-k film or any III–V compound but AlN. For bonds of Ge, ωB97M-V rightly makes SiGe slower than Si in TMAH, but with a barrier 40 kJ/mol (46%) too high. That of Ge in H₂O₂ is 57 (83%) too high, which wrongly makes it slower than Si there, though it really etches far faster. In our oxidations by peroxides, ωB97M-V is on average 14 kJ/mol (about 12% of the barrier) above CCSD(T) at 100 highest saddles whose O–O is over 1.7 Å, by up to 49, but on average level with it at 292 shorter ones. So a barrier with a long O–O is probably too high, and its choice between two mechanisms with unlike O–O lengths is unreliable. The products' complex is the lowest oxidised form that was found, which may lie further steps beyond the last saddle. In our own tests, three new searches in place of the one, with an earlier and less thorough way of following them up, moved 102 barriers by 4 kJ/mol (6%) on average, 13 of them by over 10, and by at most 26. Converging and vibrating the structures again in a triple-zeta basis on every atom moved 21 smaller cases' barriers by 1.2 kJ/mol (1.4%) on average, and by at most 4. The forces leave out the grid's response. Adding it, on a finer grid, moved 34 structures' free energies by 0.3 kJ/mol on average (0.4% of a typical barrier), and by at most 3.", "separate_reactants": {"about": "The zero of every level is the cluster alone at 1 mol/L, and the etchant together with its waters at 1 mol/L, each in the continuum.", "cluster": {"centre": "Ge2", "centre's_charge": 0.67, "centre's_neighbours": [{"atoms": "Ge2–H5", "group": "H, which leaves", "length_ang": 1.544, "bond_order": 0.93, "charge": -0.11}, {"atoms": "Ge2–O1", "group": "OH", "length_ang": 1.836, "bond_order": 0.74, "charge": -0.9, "hydrogen_bonds_accepted": 0, "angle_from_the_leaving_atom": 107}, {"atoms": "Ge2–Si3", "group": "SiH₃", "length_ang": 2.39, "bond_order": 0.98, "charge": 0.43, "angle_from_the_leaving_atom": 114}, {"atoms": "Ge2–H6", "group": "H", "length_ang": 1.544, "bond_order": 0.93, "charge": -0.11, "angle_from_the_leaving_atom": 109}], "highest_filled_eV": -10.157, "lowest_empty_eV": 1.017}, "etchant_with_its_waters": {"molecules": "H₂O₂ + 3 H₂O", "highest_filled_eV": -10.452}}, "mechanism": "oxidation in one step", "lowest_path_found": [{"point": "the reactants' complex", "molecules": "GeSiH₆O + H₂O₂ + 3 H₂O", "free_energy_at_25_C_kJ_per_mol": {"ωB97M-V": 23.9, "PBE0-D3(BJ)": 18.9, "r²SCAN-D4": 16.6, "LC-ωPBE-D3(BJ)": 24.9, "ωB97M-V in C-PCM": 22.1}, "energy_without_thermal_terms_by_ωB97M-V_kJ_per_mol": -31.9, "centre": "Ge2", "centre's_charge": 0.66, "centre's_neighbours": [{"atoms": "Ge2–H4", "group": "H, which leaves", "length_ang": 1.537, "bond_order": 0.95, "charge": -0.09}, {"atoms": "Ge2–O1", "group": "OH", "length_ang": 1.842, "bond_order": 0.7, "charge": -0.81, "hydrogen_bonds_accepted": 2, "angle_from_the_leaving_atom": 102}, {"atoms": "Ge2–Si3", "group": "SiH₃", "length_ang": 2.395, "bond_order": 0.97, "charge": 0.42, "angle_from_the_leaving_atom": 115}, {"atoms": "Ge2–H11", "group": "H", "length_ang": 1.542, "bond_order": 0.94, "charge": -0.1, "angle_from_the_leaving_atom": 111}]}, {"point": "saddle 1", "what": "Between the two ends of its descents, Ge2–O6 forms, H4–O6 forms, Ge2–H4 breaks, O5–O6 breaks, H16 moves from O6 to O8, H18 moves from O7 to O9, H20 moves from O8 to O7 and H21 moves from O9 to O5.", "unstable_mode_per_cm": "910i", "that_mode_mostly_changes": ["H4–O6", "Ge2–H4"], "free_energy_at_25_C_kJ_per_mol": {"ωB97M-V": 162.2, "PBE0-D3(BJ)": 126.4, "r²SCAN-D4": 82.9, "LC-ωPBE-D3(BJ)": 186.9, "ωB97M-V in C-PCM": 162.4}, "energy_without_thermal_terms_by_ωB97M-V_kJ_per_mol": 114.9, "centre": "Ge2", "centre's_charge": 0.72, "centre's_neighbours": [{"atoms": "Ge2–H4", "group": "H, which leaves", "length_ang": 1.672, "bond_order": 0.59, "charge": 0.02}, {"atoms": "Ge2–O1", "group": "OH", "length_ang": 1.808, "bond_order": 0.79, "charge": -0.89, "hydrogen_bonds_accepted": 0, "angle_from_the_leaving_atom": 104}, {"atoms": "Ge2–Si3", "group": "SiH₃", "length_ang": 2.405, "bond_order": 0.94, "charge": 0.43, "angle_from_the_leaving_atom": 110}, {"atoms": "Ge2–O6", "group": "OH(O)", "length_ang": 2.907, "bond_order": 0.12, "charge": -0.47, "hydrogen_bonds_accepted": 0, "angle_from_the_leaving_atom": 14}, {"atoms": "Ge2–H11", "group": "H", "length_ang": 1.54, "bond_order": 0.94, "charge": -0.07, "angle_from_the_leaving_atom": 107}], "other_changing_bonds": [{"atoms": "H4–O6", "length_ang": 1.34, "bond_order": 0.32}, {"atoms": "O5–O6", "length_ang": 1.788, "bond_order": 0.62}]}, {"point": "the products' complex", "molecules": "GeSiH₆O₂ + 4 H₂O", "free_energy_at_25_C_kJ_per_mol": {"ωB97M-V": -361.5, "PBE0-D3(BJ)": -362.4, "r²SCAN-D4": -365.6, "LC-ωPBE-D3(BJ)": -362.2, "ωB97M-V in C-PCM": -362.3}, "energy_without_thermal_terms_by_ωB97M-V_kJ_per_mol": -423.2, "centre": "Ge2", "centre's_charge": 0.99, "centre's_neighbours": [{"atoms": "Ge2–H4", "group": "H(O), which leaves", "length_ang": 2.369, "bond_order": 0, "charge": 0.38}, {"atoms": "Ge2–O1", "group": "OH", "length_ang": 1.82, "bond_order": 0.74, "charge": -0.86, "hydrogen_bonds_accepted": 1}, {"atoms": "Ge2–Si3", "group": "SiH₃", "length_ang": 2.395, "bond_order": 0.95, "charge": 0.42}, {"atoms": "Ge2–O5", "group": "OH", "length_ang": 1.821, "bond_order": 0.74, "charge": -0.86, "hydrogen_bonds_accepted": 1}, {"atoms": "Ge2–H11", "group": "H", "length_ang": 1.537, "bond_order": 0.92, "charge": -0.09}]}], "barrier": {"at_25_C_kJ_per_mol": {"ωB97M-V": 162.2, "PBE0-D3(BJ)": 126.4, "r²SCAN-D4": 82.9, "LC-ωPBE-D3(BJ)": 186.9, "ωB97M-V in C-PCM": 162.4}, "range_over_the_methods_kJ_per_mol": 104.0, "that_range_as_percent_of_ωB97M-V's_barrier": 64, "by_ωB97M-V_it_runs": "from the separate reactants to saddle 1", "its_parts_by_ωB97M-V_kJ_per_mol": {"energy_in_a_vacuum": 58.7, "the_continuum": 56.2, "zero_point_energy": -3.6, "thermal_enthalpy": -0.4, "minus_T_times_entropy": 51.4}, "the_same_rise_by_the_structures'_B3LYP-D4_kJ_per_mol": 114.3}, "rates": [{"celsius": 25, "barrier_by_ωB97M-V_kJ_per_mol": 162.2, "log10_of_the_rate_per_second_with_1_mol_per_L_of_etchant": {"ωB97M-V": -15.6, "PBE0-D3(BJ)": -9.4, "r²SCAN-D4": -1.7, "LC-ωPBE-D3(BJ)": -20.0, "ωB97M-V in C-PCM": -15.7}, "log10_of_the_dilute_rate_constant_from_the_separate_reactants_by_ωB97M-V_L_per_mol_s": -15.6}, {"celsius": 80, "barrier_by_ωB97M-V_kJ_per_mol": 172.1, "log10_of_the_rate_per_second_with_1_mol_per_L_of_etchant": {"ωB97M-V": -12.6, "PBE0-D3(BJ)": -7.3, "r²SCAN-D4": -0.9, "LC-ωPBE-D3(BJ)": -16.2, "ωB97M-V in C-PCM": -12.6}}], "net_reaction": {"about": "That bond's reaction with the neutral reagent, between separate molecules in the continuum with no explicit water, each at 1 mol/L but for water, which is pure. The path's own products may differ from these, as by taking up water. Against eight measured equilibria, ωB97M-V's net reactions are 28 kJ/mol (109%) too favourable for the four in which HF replaces a borate's OH, and 6 (47%) off on average for the rest.", "smiles": "OO + [OH][GeH2][SiH3] >> O + [OH][GeH]([OH])[SiH3]", "free_energy_at_25_C_kJ_per_mol": {"ωB97M-V": -375.3, "PBE0-D3(BJ)": -369.8, "r²SCAN-D4": -372.1, "LC-ωPBE-D3(BJ)": -375.7, "CCSD(T)": -385.5, "ωB97M-V in C-PCM": -369.8}, "energy_without_thermal_terms_by_ωB97M-V_kJ_per_mol": -392.7}, "other_saddles_or_held_points": {"about": "These are the structures' own B3LYP-D4 energies, with no thermal terms, above the reactants' complex. None is on the paths above.", "list": [{"between": ["the products' complex", "a side reaction's product"], "is_a_saddle": true, "energy_kJ_per_mol": 133.5, "changing_bonds_ang": ["Ge–H 1.60", "Ge–O 2.25", "H–O 1.68", "O–O 1.69", "O–H 1.06", "O–H 1.46"]}]}, "starts_in_the_search": 12050, "doubts": ["Some of these results are doubtful; see the notes after them."], "series": ["Ge(SiH₃)–H, with H or OH on the centre, in which what changes is the number of OH groups on the centre", "GeH(SiH₃)(OH)–H with each etchant"], "structures_ang": {"the separate cluster": ["O 0.934 -1.454 -1.025", "Ge 0.444 0.295 -0.756", "Si -0.856 0.219 1.249", "H 1.469 -1.551 -1.828", "H -0.347 0.748 -2.002", "H 1.740 1.126 -0.638", "H -2.026 -0.675 1.054", "H -1.332 1.587 1.578", "H -0.026 -0.295 2.367"], "the reactants' complex": ["O 0.780 0.154 -0.091", "Ge 1.712 1.731 0.099", "Si 0.172 3.516 -0.321", "H 2.213 1.642 1.549", "O -2.249 -0.944 0.050", "O -1.680 -0.053 1.032", "O 1.421 -2.329 0.792", "O -0.820 -0.285 -2.257", "O -1.148 -3.245 0.809", "H 0.387 0.039 -0.992", "H 2.893 1.667 -0.891", "H -0.931 3.460 0.671", "H -0.389 3.370 -1.688", "H 0.869 4.823 -0.211", "H -1.905 -1.841 0.342", "H -0.754 0.084 0.690", "H 1.264 -1.394 0.499", "H 1.828 -2.255 1.668", "H -0.630 -1.079 -2.778", "H -1.440 -0.583 -1.552", "H -0.195 -2.972 0.871", "H -1.398 -3.504 1.709"], "saddle 1": ["O -1.397 -0.207 1.891", "Ge 0.380 -0.183 2.220", "Si 1.271 2.050 2.173", "H 1.044 -1.079 0.975", "O 0.989 -2.078 -1.989", "O 1.013 -1.478 -0.304", "O -1.776 0.733 -0.683", "O 0.897 1.058 -1.158", "O -1.637 -1.463 -2.258", "H -1.601 0.184 1.008", "H 0.541 -1.024 3.501", "H 2.646 2.022 1.620", "H 0.386 2.891 1.335", "H 1.300 2.578 3.561", "H 1.126 -3.011 -1.755", "H 1.026 -0.535 -0.654", "H -2.509 1.310 -0.945", "H -1.830 -0.071 -1.268", "H 1.058 1.137 -2.111", "H -0.082 1.130 -1.054", "H -0.687 -1.751 -2.172", "H -2.159 -2.212 -1.933"], "the products' complex": ["O 1.279 0.335 0.861", "Ge -0.301 -0.448 1.312", "Si -0.175 -2.834 1.155", "H -1.665 1.031 0.061", "O -1.509 0.051 0.045", "O -0.546 -0.609 -2.417", "O 2.043 -0.751 -1.536", "O 0.948 3.023 0.562", "O -1.728 2.777 0.044", "H 1.637 -0.056 0.022", "H -0.666 0.238 2.638", "H -1.457 -3.420 1.616", "H 0.937 -3.316 2.010", "H 0.073 -3.204 -0.259", "H -0.968 -0.381 -1.549", "H -0.945 -1.452 -2.679", "H 2.305 -1.679 -1.437", "H 1.130 -0.780 -1.922", "H 1.454 3.321 -0.210", "H 1.144 2.054 0.644", "H -2.215 3.139 0.800", "H -0.774 2.961 0.238"]}, "notes_on_the_results": {"doubts": ["The structures' own method gives a barrier 48 kJ/mol lower, so ωB97M-V's own saddle may lie elsewhere."]}, "run_times": ["search by a learned potential (OrbMol-v2) plus a model of solvation, 3 runs (13 to 22 atoms): 121 to 1,200 s each on 16 vCPUs (AMD EPYC).", "convergence of saddles, with the descents to their ends, by B3LYP-D4 in C-PCM water, in PySCF, 2 runs (22 atoms): 426 to 957 s each on 8 vCPUs (AMD EPYC).", "relaxation of the lowest candidates by B3LYP-D4 in C-PCM water, in PySCF, 2 runs (22 atoms): 207 to 267 s each on 8 vCPUs (AMD EPYC).", "search by a learned potential (OrbMol-v2) plus a model of solvation (22 atoms): 330 s on 32 vCPUs (AMD EPYC).", "vibrations by B3LYP-D4 in C-PCM water, in PySCF, 3 runs (22 atoms): 417 to 499 s each on 16 vCPUs (AMD EPYC).", "def2-TZVPD single points in PySCF, in four functionals in SMD water, and in ωB97M-V also in C-PCM and a vacuum, 9 runs (3 to 22 atoms): 18 to 830 s each on 4 vCPUs (AMD EPYC, Intel Xeon).", "search by a learned potential (OrbMol-v2) plus a model of solvation, 4 runs (3 to 10 atoms): 10 to 291 s each on 4 vCPUs (AMD EPYC).", "relaxation of the lowest candidates by B3LYP-D4 in C-PCM water, in PySCF, 5 runs (3 to 13 atoms): 17 to 130 s each on 4 vCPUs (AMD EPYC).", "vibrations by B3LYP-D4 in C-PCM water, in PySCF, 5 runs (3 to 13 atoms): 7 to 184 s each on 4 vCPUs (AMD EPYC, Intel Xeon)."]}